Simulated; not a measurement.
{"formula": "Ca3N2", "space_group": "Ia-3", "property": "lattice thermal conductivity", "of": {"temperature_K": 300}, "method": {"name": "the phonons' Boltzmann equation with three-phonon, four-phonon and isotope scattering, and wave-like tunnelling between branches, on forces from r²SCAN", "program": "The DFT code, phono3py 4.13 and FourPhonon 1.3, with our own scripts for the force constants and the isotopes' scattering", "known_error": "In our test of r²SCAN near 300 K on 44 crystals that are bonded in three dimensions, it lay typically 13% above single crystals' measured values and 50% above polycrystals', and one in ten was off by a factor of 2. Our tests used an earlier version of our scripts."}, "notes": ["The conductivity is a mean over directions, for the perfect lattice as it is at 0 K, whether or not that survives to this temperature.", "The force constants were fitted to the forces in 36 randomly displaced supercells, with Born charges found by perturbation theory with r²SCAN.", "The strongest bonds set the cubic forces' share, which says little of a loosely held atom.", "The carriers' medians are weighted by the heat that each mode carries, and that of the free path needn't be the product of the other two. These medians follow whichever modes still carry the heat, so more scattering can raise them.", "Branches are counted from the lowest at each wavevector.", "The phonons' mesh has 125 wavevectors, and a listed mode's share of the heat is that of all its equivalent wavevectors together. The modes nearest Γ also stand for the longer waves that the mesh misses, so their shares, and those of the lowest frequencies, depend on the mesh.", "Tunnelling between branches is in the conductivity, and is left out of the shares of the heat and of the medians.", "The grains' walls are taken to scatter every phonon.", "An element's sites are numbered in the order in which the structure lists them.", "Wavevectors q are in the reciprocal axes of the conventional cell.", "The remaining notes are on the crystal's structure and ground state.", "The gap in r²SCAN is typically 20 to 30% too narrow, by our tests."], "structure": {"cell": {"a": 11.402}, "sites": [["Ca", "48e", 0.096, 0.1396, 0.6326], ["N", "8a", 0, 0, 0], ["N", "24d", 0.2893, 0, 0.25]], "relaxed_in": "r²SCAN", "starting_structure": "a calculated one from the Materials Project"}, "values": {"conductivity_W_per_m_K": 6.8, "isotopically_pure_conductivity_W_per_m_K": 6.9, "conductivity_in_100_nm_grains_W_per_m_K": 4.3, "frequency_below_which_heat_is_carried_in_100_nm_grains_cm-1": {"50%": 83, "90%": 201}, "percent_of_heat_by_the_lowest_three_branches_in_100_nm_grains": 60, "lattice_thermal_diffusivity_mm2_per_s": 3.6, "isochoric_heat_capacity_MJ_per_m3_K": 1.92, "heat_carriers": {"median_free_path_nm": 72, "median_speed_km_per_s": 3.7, "median_lifetime_ps": 16, "percent_of_heat_capacity_that_carries_half_the_heat": 0.65}, "frequency_below_which_heat_is_carried_cm-1": {"50%": 56, "90%": 138}, "percent_of_heat_by_frequency_cm-1": {"0 to 50": 26, "50 to 75": 36, "75 to 100": 16, "100 to 125": 10, "125 to 150": 3, "150 to 175": 2, "175 to 200": 1, "200 to 225": 2, "over 225": 4}, "percent_of_heat_by_branch": {"1": 28, "2": 22, "3": 25, "4": 3, "5": 1, "6": 1, "7 to 120": 19}, "modes_that_carry_the_most_heat": [{"branch": 1, "at": "q = (1/5, 1/5, 0)", "equivalent_wavevectors": 12, "frequency_cm-1": 30, "speed_km_per_s": 3.7, "lifetime_ps": 70, "percent_of_heat": 15.1}, {"branch": 3, "at": "q = (1/5, 1/5, 0)", "equivalent_wavevectors": 12, "frequency_cm-1": 55, "speed_km_per_s": 6.5, "lifetime_ps": 19, "percent_of_heat": 12.8}, {"branch": 2, "at": "q = (1/5, 1/5, 0)", "equivalent_wavevectors": 12, "frequency_cm-1": 31, "speed_km_per_s": 3.8, "lifetime_ps": 32, "percent_of_heat": 7.3}, {"branch": 2, "at": "q = (2/5, 1/5, 1/5)", "equivalent_wavevectors": 24, "frequency_cm-1": 53, "speed_km_per_s": 3.8, "lifetime_ps": 20, "percent_of_heat": 6.7}, {"branch": 3, "at": "q = (2/5, 1/5, 1/5)", "equivalent_wavevectors": 24, "frequency_cm-1": 93, "speed_km_per_s": 5.1, "lifetime_ps": 7.6, "percent_of_heat": 4.7}, {"branch": 1, "at": "q = (2/5, 1/5, 1/5)", "equivalent_wavevectors": 24, "frequency_cm-1": 51, "speed_km_per_s": 3.4, "lifetime_ps": 17, "percent_of_heat": 4.5}, {"branch": 3, "at": "q = (2/5, 0, 0)", "equivalent_wavevectors": 6, "frequency_cm-1": 78, "speed_km_per_s": 6.5, "lifetime_ps": 13, "percent_of_heat": 3.6}, {"branch": 1, "at": "q = (2/5, 2/5, 0)", "equivalent_wavevectors": 12, "frequency_cm-1": 61, "speed_km_per_s": 3.7, "lifetime_ps": 23, "percent_of_heat": 3.4}], "heat_capacity_weighted_anharmonic_linewidth_percent_of_frequency": 2.2, "cubic_forces_at_classical_thermal_displacements_percent_of_harmonic": 15, "four_phonon_percent_of_heat_carrying_phonons_scattering": 3, "tunnelling_percent_of_conductivity": 12}, "ground_state": {"method": "r²SCAN", "program": "dft", "energy_above_hull_meV_per_atom": 0, "magnetic_order": "none"}, "notes_on_the_results": {"notes": ["The isotopes' scattering is by Tamura's formula, with each atom's density of modes from our own sum over 8,333 wavevectors, in place of phono3py's widths. The Boltzmann equation's time includes two further solutions that were made as checks.", "The conductivity may not be converged, since the mesh of phonons has only 125 wavevectors.", "The conductivity would be 2% higher without four-phonon scattering, and 1% higher in the relaxation-time approximation.", "Our own correction for the longest sound waves, which phono3py's mesh samples poorly, gives 17% of the conductivity.", "Tunnelling isn't calculated again for the mean values without four-phonon scattering, with one isotope of each element and in grains, but is held at 0.79 W/(m K).", "By the fitted force constants, the lowest optical mode at Γ is 134 cm⁻¹, with 90% of its kinetic energy on Ca and 10% on N; and the lowest mode of the waves that double the cell, at N, is 75 cm⁻¹, moving the atoms mostly across the wavevector, with 83% of its kinetic energy on Ca and 17% on N (13% on N2).", "A separate calculation of its harmonic spectrum, by frozen waves, found no imaginary mode at its own wavevectors."]}, "run_times": {"this_property": ["Drawing of randomly displaced supercells: 3 s on 4 vCPUs (AMD EPYC).", "r²SCAN single point, 40 runs: from 21 s (120 atoms, 2 k-points) to 2.9 min (200 atoms, 2×2×2 k-mesh) on 16 vCPUs (AMD EPYC), summing to 34 min.", "r²SCAN DFPT permittivity and Born charges with their ground state (40 atoms, 3×3×3 k-mesh, further k-points of its own for the field's response): 88 s on 16 vCPUs (AMD EPYC).", "phono3py and FourPhonon, phonon Boltzmann transport with three-phonon scattering and randomly sampled four-phonon processes, after a fit of force constants to given forces (40 atoms, 125 three-phonon q-points): 3.5 min on 16 vCPUs (AMD EPYC).", "Together these used 10 vCPU-hours."]}}